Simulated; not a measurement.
{"reaction": "[ZnMe2]2 → 2 ZnMe2", "what": "Splitting the dimer of dimethylzinc, in the gas", "ligands": {"Me": "methyl"}, "about": "Each species is calculated as one uncharged molecule in vacuum, in its lowest form found, whatever its form in a real solid, liquid or vapour. Molecules are chosen to fill series, and some have never been made.", "series": ["Splitting the dimer of MMe2, in the gas", "Splitting the dimer of ZnMeZ, in the gas", "Splitting the dimer of ZnZ2, in the gas"], "method": {"program": "The DFT code, in Gaussian basis sets, with all electrons and scalar relativity (X2C).", "structures": "Shapes, conformers and spins were searched with the learned potential OrbMol-v2. The lowest few of each spin were then relaxed in PBE0-D3(BJ), which also gave the harmonic vibrations. That used x2c-TZVPPall on C and H, and the energies' basis on other atoms.", "energies": "Single points on those structures, each with a search for lower electronic states, in x2c-TZVPPall (quadruple zeta from K on) with added diffuse functions, and with no counterpoise correction. Open shells are unrestricted, and so is a singlet where that lowers it. Each species has the spin that is lowest in ωB97M-V, which is the main method. ωB97M(2) is a double hybrid.", "CCSD(T)": "On restricted Hartree–Fock orbitals, in x2c-TZVPPall, plus MP2's change on going to x2c-QZVPPall with added diffuse functions. Hf to Hg instead have cc-pwCVTZ-PP and cc-pwCVQZ-PP, with core potentials. The valence is correlated, with any shells just under it, and the rest is frozen. It isn't extrapolated to a complete basis.", "thermal_terms": "An ideal gas at 1 bar, of rigid rotors with PBE0-D3(BJ)'s unscaled harmonic vibrations. The entropy of modes under about 100 cm⁻¹ is damped by Grimme's formula. Only one conformer counts, so entropies and free energies of floppy molecules are rough. All the methods share these terms, and the spin–orbit shift.", "charges_and_bond_orders": "Intrinsic charges and spin populations come from the DFT code's own form of intrinsic atomic orbitals, and bond orders are Wiberg–Mayer indices in similar orbitals.", "spin_orbit_coupling": "Only degenerate radicals' first-order lowering is counted, from their PBE0 orbitals, or for a free atom from the DFT code's built-in PBE atom."}, "check_against_measurements": "This reaction counts as unchecked, as the check had too few cases like it. On 20 measured enthalpies of splitting dimers (halides of Li, Na, K, Al, Ga, In, Sn and Fe, and Al2Me6), ωB97M-V is off by a mean of 5 kJ/mol (3.1%), and passes the marks that were set beforehand.", "check_of_the_search": "Of 139 random reactions that were searched again, with 2.5 times the effort and other random starts, 0 of 263 species and 2 of 32 saddles came out over 4 kJ/mol lower. The largest fall in a barrier was 41 kJ/mol (13%). The reaction enthalpies moved by a mean of 0.1 kJ/mol (0.04%). That leaves out 1 whose repeat hadn't ended.", "products_less_reactants": {"enthalpy_at_298_K_kJ_per_mol": {"ωB97M-V": 8.0, "PBE0-D3(BJ)": 9.6, "r²SCAN-D4": 13.5, "ωB97M(2)": 9.9, "CCSD(T)": 10.9}, "agreement": "The 5 values agree on its sign. They span 6 kJ/mol, or 69% of ωB97M-V's.", "its_parts_kJ_per_mol": {"ωB97M-V electronic energy": 13.0, "spin–orbit shift": 0.0, "PBE0-D3(BJ) zero-point energy": -1.8, "heating to 298 K": -3.3}, "PBE0-D3(BJ)_entropy_at_298_K_J_per_mol_K": 118, "ωB97M-V_Gibbs_energy_at_1_bar_kJ_per_mol": {"298 K": -27, "500 K": -56, "700 K": -86}, "D3(BJ)_dispersion's_part_of_PBE0's_value_kJ_per_mol": 13.6}, "ceilings_on_the_rate": {"method": "A rough ceiling, as no path was searched: the equilibrium constant, times the rate at which the two products would rejoin if every collision of hard spheres 5 Å across did so, and at most kT/h. A barrier to rejoining, a change of spin or the need to line up makes the real rate lower, perhaps by powers of ten. It's the forward rate alone, in the high-pressure limit, so a small molecule at a reactor's pressure can be far slower, and a surface far faster. The rates aren't checked against measurements, and an error of 10 kJ/mol changes one 8-fold at 300 °C. The methods share their entropies, whose error can be tenfold too, and isn't in the spread.", "200 °C": "In every method it's at the cap that kT/h sets, 10^13.0 per s, so the energies don't limit it.", "300 °C": "In every method it's at the cap that kT/h sets, 10^13.1 per s, so the energies don't limit it.", "400 °C": "In every method it's at the cap that kT/h sets, 10^13.1 per s, so the energies don't limit it."}, "species": [{"species": "[ZnMe2]2", "name": "dimethylzinc dimer", "formula": "C4H12Zn2", "spin": "singlet", "starts_relaxed": {"by the learned potential": 40, "by DFT, until clearly higher": 3}, "in_PBE0-D3(BJ)": {"bonds_to_the_centre": [{"ligand": "Me", "count": 4, "distances_Å": {"Zn–C": 1.928}, "bond_order": 0.55, "relaxed_force_constant_N_per_m": 226, "ligand's_intrinsic_charge_e": -0.58}], "angles_degrees": {"C–Zn–C": [179]}, "distance_between_the_centres_Å": 3.107, "bond_order_between_the_centres": 0.0, "centre's_charge_e": {"intrinsic": 1.17, "Bader": 0.81}, "dipole_moment_D": 0.01, "highest_filled_level_eV": -7.27, "orbital_gap_eV": 6.75, "zero_point_energy_kJ_per_mol": 371.1, "entropy_at_298_K_J_per_mol_K": 489, "strongest_harmonic_infrared_bands_[cm⁻¹,km/mol]": [[618, 66], [697, 187], [721, 84], [3038, 54], [3122, 89]], "atoms_Å": "Zn 0.000 0.000 0.000; C -1.611 0.718 -0.780; H -1.905 1.652 -0.295; H -2.443 0.017 -0.678; H -1.474 0.921 -1.844; C 1.620 -0.700 0.779; H 1.857 -0.190 1.715; H 2.470 -0.576 0.104; H 1.521 -1.767 0.996; Zn 1.396 2.748 -0.399; C 0.892 3.267 1.388; H 1.403 2.653 2.134; H 1.151 4.311 1.581; H -0.184 3.159 1.545; C 1.890 2.212 -2.184; H 2.427 1.260 -2.179; H 1.006 2.095 -2.816; H 2.539 2.956 -2.653"}}, {"species": "ZnMe2", "name": "dimethylzinc", "formula": "C2H6Zn", "spin": "singlet", "starts_relaxed": {"by the learned potential": 16, "by DFT, until clearly higher": 1}, "in_PBE0-D3(BJ)": {"bonds_to_the_centre": [{"ligand": "Me", "count": 2, "distances_Å": {"Zn–C": 1.926}, "bond_order": 0.55, "relaxed_force_constant_N_per_m": 230, "ligand's_intrinsic_charge_e": -0.59}], "angles_degrees": {"C–Zn–C": [180]}, "centre's_charge_e": {"intrinsic": 1.17, "Bader": 0.82}, "dipole_moment_D": 0.0, "highest_filled_level_eV": -7.19, "orbital_gap_eV": 6.86, "zero_point_energy_kJ_per_mol": 184.7, "entropy_at_298_K_J_per_mol_K": 304, "strongest_harmonic_infrared_bands_[cm⁻¹,km/mol]": [[620, 48], [718, 102], [1207, 9], [3038, 32], [3121, 50]], "atoms_Å": "Zn 0.000 0.000 0.000; C 0.203 0.789 -1.746; H 0.843 1.673 -1.708; H 0.653 0.083 -2.448; H -0.763 1.095 -2.156; C -0.202 -0.788 1.746; H -1.200 -0.601 2.151; H -0.056 -1.871 1.712; H 0.525 -0.378 2.451"}}], "notes_on_the_results": {"remarks": ["The lowest dimer found is a loose pair, with no bonded bridge."]}, "run_times": ["search over shapes, conformers and spins, with the learned potential OrbMol-v2, 2 runs (9 to 18 atoms): 28 to 114 s each on 4 vCPUs (AMD EPYC).", "PBE0-D3(BJ) relaxations and vibrations, in the DFT code (18 atoms): 363 s on 8 vCPUs (AMD EPYC).", "single points in four functionals, with PBE0's charges and bond orders, in the DFT code (18 atoms): 102 s on 8 vCPUs (AMD EPYC).", "PBE0-D3(BJ) relaxations and vibrations, in the DFT code (9 atoms): 27 s on 4 vCPUs (AMD EPYC).", "single points in four functionals, with PBE0's charges and bond orders, in the DFT code (9 atoms): 24 s on 4 vCPUs (AMD EPYC).", "CCSD(T) in a triple-zeta basis, and MP2 in a quadruple-zeta one, in the DFT code (18 atoms): 713 s on 16 vCPUs (AMD EPYC).", "CCSD(T) in a triple-zeta basis, and MP2 in a quadruple-zeta one, in the DFT code (9 atoms): 18 s on 8 vCPUs (AMD EPYC)."]}